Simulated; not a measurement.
{"step": "Ti(CH3)(Cp)* → Ti(Cp)* + CH3*", "abbreviations": {"Cp": "cyclopentadienyl, C5H5"}, "face": "Ti₅Si₃(0001)", "about": "Part of a network of reactions for the thermal atomic layer deposition of Ti5Si3 on itself. The slab was cut from the crystal at rev-vdW-DF2's lattice (a = 7.444, c = 5.105 Å), and is 7.7 Å thick, with its lowest 53% of atoms held and Si and Ti outermost. In rev-vdW-DF2 it had the lowest surface energy of 13 endings of 3 low-index faces that aren't polar, each in its smallest cell, at chemical potentials midway between those of the film's equilibria with its two neighbouring solids. It's a magnet in rev-vdW-DF2, with up to 0.3 μB on an atom, and the learned potentials that proposed its structures take no spin. In rev-vdW-DF2's tests of this slab with Cl, CO and an adatom, a finer k-mesh than the energies' moved an energy of adsorption by up to 0.005 eV (0.2%), and more held layers by 0.08 eV (3.8%), where the percentages are of those energies' mean size. The moments lie in the slab's held underside, and the calculated crystal has none. They vary by a few μB a cell with the method and the k-mesh, at little cost in energy. r²SCAN+rVV10 would make the clean slab a stronger magnet, and 10 meV an atom lower than without spin, but that state isn't used.", "method": "Plane-wave PAW DFT in our DFT code. rev-vdW-DF2 made the structures and vibrations, from starts that learned potentials proposed, and r²SCAN+rVV10, optB88-vdW and RPBE are single points on those structures. optB88-vdW is close kin to rev-vdW-DF2, so their agreement shows little, and RPBE has no dispersion, so it binds large fragments too weakly. A star marks what is adsorbed. Each fragment is alone in its cell on a clean face, where a film that grows is crowded and rough. Energies are electronic, with no zero-point energy unless they say so. The slab is Ti54Si36, with its lowest 48 atoms held, in a cell of 1.44 nm² by 25 Å, with a dipole correction. Its k-mesh is 2×2 shifted for structures and 3×3 shifted for energies, which are extrapolated from a Gaussian smearing of 0.2 eV. Each energy had a search for lower electronic states. rev-vdW-DF2's also tested for a magnet, and the other methods have spin only where it found one. Wavenumbers are with the slab held still, so by the reduced mass the stretch of a bond to one of its atoms is too low, by up to about half where that atom is much the lighter. Reactants and products are each at their lowest found, and apart, from runs that aren't among those timed here. Atoms count as bonded within 1.22 times the sum of their covalent radii plus 0.1 Å, and hollows of different stacking aren't told apart.", "search": "The learned potential PET-MAD began 18 scans and 40 guesses with the bonds half made, and refined the lowest, which it also tried at 24 other places. Another learned potential climbed from 32 copies of the lowest tops. DFT tried 1 of the lowest paths, and a lower one may exist. Moves between sites and conformers are taken to be faster than the step. One calculator jumped between all these structures, which is the likely cause of any warning on its trajectory's energy.", "known_errors": ["Against 15 barriers of small molecules on Ru, Rh, Ir and NiAl, derived from measurements (three are those of functionals that match molecular beams, one of them RPBE), the mean absolute error was 0.41 eV (46% of the mean size) in rev-vdW-DF2, 0.50 (55%) in r²SCAN+rVV10, 0.35 (39%) in optB88-vdW and 0.16 (18%) in RPBE. On average rev-vdW-DF2 put the 7 from the gas 0.56 eV (77%) too low, the 5 splittings on the surface 0.29 eV (31%) too low and the 3 recombinations 0.28 eV (22%) too high. In rev-vdW-DF2, 29 differences between them of over 0.2 eV (0.87 on average) were 58% off, and 86% had the right sign. So rev-vdW-DF2 missed our pass mark (0.2 eV and 25%, with differences under 50% off and 85% right in sign). RPBE met it. Trends between faces are barely tested. No measured case had a halogen, a precursor or a large ligand, or was on Mo or a silicide.", "In all 26 whole reactions that were checked against tabulated enthalpies (of metal halides, carbonyls and RuO₄), all four methods put the way from the gaseous precursor to the film too far uphill, by a mean 1.6 to 1.9 eV a molecule (47% to 57% of the mean size). Their spread doesn't show this error, and how it's shared among the steps is unknown.", "A random 162 steps were searched again on PET-MAD alone, about three times as hard and from another seed. In rev-vdW-DF2 its top was over 0.1 eV lower (about 14% of a typical barrier) in 24, and that much higher in 11. Only 10 of the lower ones were converged saddles that lead to the products, and those were at most 0.5 eV lower.", "As a test of the program alone, VASP made r²SCAN+rVV10 single points on the same structures for 1099 steps of smaller fragments without spin. Its barriers differed from our DFT code's by a mean 0.004 eV (0.6% of their mean size), and by at most 0.03."], "outcome": "The top is a saddle that was converged on DFT's forces, with a negative curvature along its mode. DFT relaxations from its two sides gave the structures before and after it. Those could stop at 0.05 eV/Å, so either may be a shelf and no true minimum.", "top_above_the_reactants_eV": {"rev-vdW-DF2": 0.61, "r²SCAN+rVV10": 0.68, "optB88-vdW": 0.6, "RPBE": 0.27, "range": "0.41 eV, 76% of their mean size (0.08 eV without RPBE)"}, "reaction_energy_eV": {"rev-vdW-DF2": -0.81, "r²SCAN+rVV10": -0.83, "optB88-vdW": -0.84, "RPBE": -1.29, "range": "0.48 eV, 51% of their mean size (0.03 eV without RPBE)", "signs": "agree"}, "rates": {"about": "By transition-state theory, at kT/h over the highest in free energy of the top and the two sides, with no tunnelling, diffusion or count of equivalent paths. Where two fragments meet, a constant is per site, and is to be multiplied by both coverages. The adsorbate's atoms vibrate harmonically on a rigid slab, with imaginary modes and those under 50 cm⁻¹ raised to that, which understates the entropy of what is loosely bound.", "°C": [200, 300, 400], "forward": {"rev-vdW-DF2_zero_point_change_to_the_top_eV": 0.07, "rev-vdW-DF2_prefactor_over_the_top_at_300_°C_per_s": "3.1e+13", "log10_rate_constant_per_s": {"rev-vdW-DF2": [6.2, 7.5, 8.4], "r²SCAN+rVV10": [5.4, 6.9, 7.9], "optB88-vdW": [6.4, 7.6, 8.5], "RPBE": [9.9, 10.5, 11.0], "range": [4.5, 3.6, 3.1], "range_without_RPBE": [1.0, 0.7, 0.6]}}, "backward": {"rev-vdW-DF2_zero_point_change_to_the_top_eV": -0.05, "rev-vdW-DF2_prefactor_over_the_top_at_300_°C_per_s": "4.3e+12", "log10_rate_constant_per_s": {"rev-vdW-DF2": [-2.0, 0.6, 2.4], "r²SCAN+rVV10": [-3.0, -0.2, 1.7], "optB88-vdW": [-2.2, 0.5, 2.3], "RPBE": [-3.5, -0.6, 1.4], "range": [1.5, 1.2, 1.0], "range_without_RPBE": [1.0, 0.8, 0.7]}}}, "in_rev-vdW-DF2": {"apart": {"Ti(CH3)(Cp)*": "Ti to 3 Si and 3 Ti; C to 1 Ti (×3); C to 3 Ti", "Ti(Cp)*": "Ti to 3 Si and 4 Ti", "CH3*": "C to 3 Ti"}, "along_the_path": {"before": {"eV_against_the_top_on_the_structures_mesh": -0.35, "parting_Ti1–C2_Å": 2.4, "bonded": "Ti to 3 Si and 3 Ti; C to 1 Ti (×2); H to 1 Ti"}, "top": {"eV_against_the_top_on_the_structures_mesh": 0.0, "parting_Ti1–C2_Å": 2.62, "bonded": "Ti to 3 Si and 3 Ti; C to 1 Ti (×2)"}, "after": {"eV_against_the_top_on_the_structures_mesh": -0.25, "parting_Ti1–C2_Å": 3.28, "bonded": "Ti to 3 Si and 4 Ti; C to 1 Si and 2 Ti; H to 1 Ti"}}, "at_the_top": {"bonds_to_the_slab_Å": {"Ti1–Si(s)": [2.61, 2.78, 2.78], "Ti1–Ti(s)": [2.7, 3.1, 3.12], "C2–Ti(s)": [2.26], "C8–Ti(s)": [2.64]}, "own_bonds_Å": {"Ti1–C2": 2.62, "Ti1–C6": 2.39, "Ti1–C8": 2.33, "C6–C8": 1.44, "Ti1–C10": 2.39, "C8–C10": 1.44, "Ti1–C12": 2.41, "C10–C12": 1.41, "Ti1–C14": 2.4, "C6–C14": 1.41, "C12–C14": 1.43}, "bader_charge_e": 0.08, "bader_charges_e": {"Ti1": 1.25, "C2": -0.53, "C6": -0.13, "C8": -0.27, "C10": -0.12, "C12": -0.13, "C14": -0.15}, "work_function_eV": {"clean": 4.54, "with_it": 4.0}, "d_band_centre_of_the_bonded_atoms_when_clean_eV": 1.04, "moment_of_the_cell_μB": {"clean": 2.07, "with_it": 1.11}, "largest_move_of_a_slab_atom_Å": 0.27, "wavenumbers_cm-1": "97i 65 77 85 144 168 183 187 269 311 320 344 361 462 484 584 593 758 782 812 822 838 885 951 960 1002 1041 1053 1107 1184 1227 1315 1326 1360 1363 1401 1424 2739 2804 2813 2907 3128 3139 3155 3157", "structure_Å": "Ti1 0.00 0.00 1.42; C2 -1.09 2.33 1.92; H3 -0.27 1.87 2.53; H4 -2.03 2.22 2.49; H5 -0.80 3.40 2.02; C6 1.13 -1.50 2.90; H7 2.12 -1.89 2.71; C8 -0.10 -2.09 2.46; H9 -0.20 -3.13 2.08; C10 -1.17 -1.33 3.03; H11 -2.23 -1.54 2.94; C12 -0.60 -0.25 3.74; H13 -1.16 0.53 4.25; C14 0.82 -0.34 3.65; H15 1.54 0.34 4.10; Ti(s) 0.11 -0.05 -1.28; Ti(s) -1.98 1.84 -0.10; Ti(s) -0.37 -2.70 -0.09; Si(s) -2.05 -0.78 0.01; Si(s) 0.62 2.18 -0.20; Si(s) 1.96 -1.38 0.00"}}, "doubts": ["Some of these results are doubtful; see the notes after them."], "notes_on_the_results": {"doubts": ["Ti(CH3)(Cp)* has no spin in r²SCAN+rVV10, which would make the slab a stronger magnet. Its energy includes rev-vdW-DF2's change with spin less the clean slab's, of -0.03 eV.", "Ti(CH3)(Cp)* had the program's warning on its electronic state: unconfirmed state.", "Ti(Cp)* has no spin in r²SCAN+rVV10, which would make the slab a stronger magnet. Its energy includes rev-vdW-DF2's change with spin less the clean slab's, of -0.05 eV.", "CH3* has no spin in r²SCAN+rVV10, which would make the slab a stronger magnet. Its energy includes rev-vdW-DF2's change with spin less the clean slab's, of -0.03 eV.", "CH3* had the program's warning on its electronic state: unconfirmed state.", "The top has no spin in r²SCAN+rVV10, which would make the slab a stronger magnet. Its energy includes rev-vdW-DF2's change with spin less the clean slab's, of -0.02 eV.", "The top had the program's warning on its electronic state: changed order, unconfirmed state."]}, "run_times": ["a search for a fragment's poses with the learned potential PET-MAD (105 atoms): 1,428 s on 16 vCPUs (Intel Xeon).", "a search for a step's saddles with the learned potential PET-MAD (105 atoms): 1,412 s on 16 vCPUs (Intel Xeon).", "rev-vdW-DF2 search for a saddle and its ends in our DFT code, with the learned potential PET-MAD choosing the steps (105 atoms): 2,449 s on 16 vCPUs (AMD EPYC).", "rev-vdW-DF2 relaxation of a slab in our DFT code (90 atoms): 360 s on 16 vCPUs (AMD EPYC).", "rev-vdW-DF2 single point on a slab in our DFT code, with a search for lower electronic states, 4 runs (90 to 105 atoms): 38 to 9,352 s each on 16 vCPUs (AMD EPYC, Intel Xeon).", "r²SCAN+rVV10 single point on a slab in our DFT code, with a search for lower electronic states, 2 runs (90 to 105 atoms): 334 to 480 s each on 16 vCPUs (Intel Xeon).", "optB88-vdW single point on a slab in our DFT code, with a search for lower electronic states (90 atoms): 889 s on 16 vCPUs (AMD EPYC).", "RPBE single point on a slab in our DFT code, with a search for lower electronic states (90 atoms): 1,175 s on 16 vCPUs (AMD EPYC).", "searches for saddles and their ends with a learned potential, and not DFT (105 atoms): 32 s on one shared H100.", "rev-vdW-DF2 single point on a slab in our DFT code, with a search for lower electronic states (105 atoms): 2,770 s on 32 vCPUs (Intel Xeon).", "optB88-vdW single point on a slab in our DFT code, with a search for lower electronic states (105 atoms): 2,800 s on 32 vCPUs (Intel Xeon).", "RPBE single point on a slab in our DFT code, with a search for lower electronic states (105 atoms): 1,288 s on 32 vCPUs (AMD EPYC).", "rev-vdW-DF2 force constants of an adsorbate by finite differences in our DFT code, 3 runs (105 atoms): 1,701 to 2,184 s each on 16 vCPUs (AMD EPYC, Intel Xeon)."]}